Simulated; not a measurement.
{"formula": "ScMgAu2Zn2", "space_group": "P-3m1", "property": "Bader charges", "method": {"name": "r²SCAN, with Bader's analysis of the density", "program": "our DFT code", "known_error": "In our tests on over 100 crystals, our DFT code's and VASP's mean charges of an element differed by 0.01 e in the median, and by about 0.3 e at most, in perchlorates, where our DFT code's match a calculation with all the electrons."}, "notes": ["A Bader charge is not an oxidation state: in a salt it's usually smaller, and in an alloy it also counts how the atoms share the space.", "Our own script averages the atoms' charges, and gives any maximum of the density on a bond between two like atoms of a non-metal or metalloid to those atoms.", "Electrons between the atoms, as in an electride, count as an atom's unless the density has a maximum there.", "The values leave out spin–orbit coupling."], "structure": {"cell": {"a": 4.439, "c": 6.154}, "sites": [["Sc", "1a", 0, 0, 0], ["Mg", "1b", 0, 0, 0.5], ["Au", "2d", "1/3", "2/3", 0.2509], ["Zn", "2d", "1/3", "2/3", 0.7387]], "relaxed_in": "r²SCAN", "starting_structure": "a calculated one from the Alexandria database"}, "values": {"mean_charges_e": {"Sc": 1.62, "Mg": 1.59, "Au": -1.61, "Zn": 0.0}, "mean_basin_volumes_Å3": {"Sc": 11.4, "Mg": 6.1, "Au": 28.0, "Zn": 15.8}}, "ground_state": {"method": "r²SCAN", "program": "our DFT code", "energy_above_hull_meV_per_atom": 5, "magnetic_order": "none"}, "run_times": {"this_property": ["Our DFT code, r²SCAN single point with Bader charges (6 atoms, 972 k-points): 21 s on 4 vCPUs (AMD EPYC)."]}}